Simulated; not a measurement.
{"formula": "Tl8Br4Cl3F", "space_group": "C2/m", "property": "relaxed structure and formation energy", "method": {"name": "r²SCAN+rVV10", "program": "our DFT code"}, "notes": ["A learned potential took the relaxation's first steps, and DFT finished it. No distortion of lower symmetry was looked for, except any that an order of spins or orbitals brings, so the crystal may be unstable against one.", "The values with spin–orbit coupling rest on a further run, with no atom moved. All the others leave it out. In our tests on six compounds, our DFT code and VASP differed by 0.01 eV per atom on average in the coupling's effect on the formation energy.", "The hull is built from a list of measured and predicted phases of these elements, in the same method. Most of those were relaxed by a learned potential and then loosely by DFT, which in a few left the potential's cell as it was.", "Without spin–orbit coupling, which lowers free atoms of Tl, Pb, Bi and Po, the cohesive energy is too high.", "A label such as Tl1 counts that element's sites, in the structure's order.", "Our list of phases has no other structure of this formula, so none was compared.", "Without spin–orbit coupling, the gap in r²SCAN+rVV10 of a halide of Tl or Pb is typically about 10% too narrow.", "With spin–orbit coupling a gap in r²SCAN+rVV10 is usually too narrow, so it needn't be nearer the real one than the gap without."], "caution": "Some of these results are doubtful; see the notes after them.", "structure": {"cell": {"a": 15.462, "b": 9.032, "c": 9.012, "beta": 124.47}, "sites": [["Tl", "4i", 0.2553, 0, 0.2468], ["Tl", "4i", 0.2449, 0, 0.7548], ["Tl", "8j", 0.0043, 0.277, 0.7195], ["Br", "2a", 0, 0, 0], ["Br", "2b", 0, 0.5, 0], ["Br", "4f", 0.25, 0.25, 0.5], ["Cl", "2c", 0, 0, 0.5], ["Cl", "4e", 0.25, 0.25, 0], ["F", "2d", 0, 0.5, 0.5]], "relaxed_in": "r²SCAN+rVV10", "before_relaxation": {"source": "a calculated one from the Alexandria database", "space_group": "C2/m", "cell": {"a": 16.113, "b": 9.23, "c": 9.278, "beta": 125}, "sites": [["Tl", "4i", 0.2415, 0, 0.2336], ["Tl", "4i", 0.2457, 0, 0.7537], ["Tl", "8j", 0.0033, 0.2778, 0.719], ["Br", "2a", 0, 0, 0], ["Br", "2b", 0, 0.5, 0], ["Br", "4f", 0.25, 0.25, 0.5], ["Cl", "2c", 0, 0, 0.5], ["Cl", "4e", 0.25, 0.25, 0], ["F", "2d", 0, 0.5, 0.5]]}}, "values": {"formation_energy_eV_per_atom": -1.109, "energy_above_hull_meV_per_atom": 59, "cohesive_energy_eV_per_atom": 2.96, "band_gap_eV": 1.97, "density_g_per_cm3": 6.66, "volume_Å3_per_atom": 32.43, "magnetic_order": "none", "formation_energy_with_spin_orbit_eV_per_atom": -1.023, "band_gap_with_spin_orbit_eV": 1.76, "dimensions_of_bonding": 3, "is_polar": false, "nearest_neighbours_Å": {"Tl–F": 2.8, "Tl–Cl": 3.13, "Tl–Br": 3.24}, "neighbours": {"Tl1 and Tl3": "1 F at 2.80 to 3.12 Å, 2 Cl at 3.14 to 3.17 Å and 3 Br at 3.24 to 3.58 Å", "Tl2": "3 Cl at 3.13 Å and 3 Br at 3.25 Å [TlCl₃Br₃ octahedron]", "Br1": "6 Tl (2 at 3.25 and 4 at 3.58 Å)", "Br2 and Br3": "6 Tl at 3.24 to 3.26 Å", "Cl1 and Cl2": "6 Tl at 3.13 to 3.17 Å", "F": "6 Tl (4 at 2.80 and 2 at 3.12 Å)"}, "shortest_distances_of_other_pairs_Å": {"Tl–Tl": 3.88}, "lowest_mixture_of_other_formulas": [{"formula": "TlBr", "space_group": "Pm-3m", "share_of_atoms": 0.5, "formation_energy_eV_per_atom": -0.954, "structure_is_from": "the Materials Project"}, {"formula": "TlCl", "space_group": "Pm-3m", "share_of_atoms": 0.375, "formation_energy_eV_per_atom": -1.214, "structure_is_from": "the Materials Project"}, {"formula": "TlF", "space_group": "Pbcm", "share_of_atoms": 0.125, "formation_energy_eV_per_atom": -1.889, "structure_is_from": "the Materials Project"}], "energy_above_that_mixture_meV_per_atom": 59}, "notes_on_the_results": {"notes": ["Through their 3 Br, 2 Cl and 1 F, Tl1 and Tl3 each share edges with 12 Tl, and corners with 6 Tl (Tl–F/Cl/Br–Tl 180°). Through its 3 Br and 3 Cl, Tl2 shares edges with 12 Tl, and corners with 6 Tl (Tl–Cl/Br–Tl 180°).", "The formation energy is relative to hcp Tl, solid Br₂, Cl₂ molecules and F₂ molecules.", "No moments survive from a start with parallel spins.", "Whether the band gap is direct is left open, since the calculated cell is nearly 4 copies of a smaller one, whose bands it folds together."], "on_the_method": {"known_error": "On compounds with a large volume per atom in our tests, it missed measured formation enthalpies by 0.06 eV per atom and volumes by 1.7% on average. Its competing phases and elements may have used any of our builds. Put on one zero, their energies agreed within 0.13 meV per atom in nine of ten, but about one magnetic run in fifty ended in another state."}}, "run_times": {"relaxation_and_ground_state": ["The learned potential PET-MAD, first guess at the structure, which DFT may not use (16 atoms): 11 s on 4 vCPUs (Intel Xeon).", "Our DFT code, r²SCAN+rVV10 single point, 2 runs (16 atoms, 16 k-points): 12 s and 24 s (spin-polarised) on 4 vCPUs (Intel Xeon).", "Our DFT code, r²SCAN+rVV10 relaxation, 2 runs (16 atoms): 14 s (16 k-points, 7 steps) and 15 s (72 k-points, 3 steps) on 16 vCPUs (Intel Xeon).", "Our DFT code, r²SCAN+rVV10 single point with band energies (16 atoms, 24 k-points, bands at 65 k-points): 12 s on 16 vCPUs (Intel Xeon).", "Our DFT code, r²SCAN+rVV10 single point with band energies (16 atoms, 24 k-points, bands at 5 k-points): 17 s on 4 vCPUs (Intel Xeon).", "Our DFT code, r²SCAN+rVV10+SOC single point with band energies, 2 runs (16 atoms, 16 k-points): 15 s (with a search for the band edges over many further k-points) and 16 s (bands at 11 k-points) on 16 vCPUs (Intel Xeon).", "Together these used 23 vCPU-minutes."]}}